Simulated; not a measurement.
{"formula": "Ca3MgAu3", "space_group": "Cmcm", "property": "relaxed structure and formation energy", "method": {"name": "r²SCAN", "program": "our DFT code", "known_error": "On alloys and other crystals with few anions or none in our tests, it missed measured formation enthalpies by 0.05 eV per atom and volumes by 1.5% on average. Its competing phases and elements may have used any of our builds. Put on one zero, their energies agreed within 0.13 meV per atom in nine of ten, but about one magnetic run in fifty ended in another state."}, "notes": ["A learned potential took the relaxation's first steps, and DFT finished it. No distortion of lower symmetry was looked for, except any that an order of spins or orbitals brings, so the crystal may be unstable against one.", "The values with spin–orbit coupling rest on a further run, with no atom moved. All the others leave it out. In our tests on six compounds, our DFT code and VASP differed by 0.01 eV per atom on average in the coupling's effect on the formation energy.", "The hull is built from a list of measured and predicted phases of these elements, in the same method. Most of those were relaxed by a learned potential and then loosely by DFT, which in a few left the potential's cell as it was.", "In our tests the cohesive energies of 22 transition metals missed by 0.4 eV per atom on average, and a compound carries its elements' errors in proportion.", "The states at the Fermi level are averaged over about 0.1 eV.", "A label such as Ca1 counts that element's sites, in the structure's order.", "The formation energy is relative to fcc Ca, hcp Mg and fcc Au.", "Our list of phases has no other structure of this formula, so none was compared."], "values": {"formation_energy_eV_per_atom": -0.741, "energy_above_hull_meV_per_atom": 40, "cohesive_energy_eV_per_atom": 3.34, "band_gap_eV": 0.0, "states_at_fermi_level_per_eV_per_atom": 0.54, "unenhanced_sommerfeld_coefficient_mJ_per_K2_per_mol_of_atoms": 1.28, "density_g_per_cm3": 7.05, "volume_Å3_per_atom": 24.74, "magnetic_order": "none", "formation_energy_with_spin_orbit_eV_per_atom": -0.753, "band_gap_with_spin_orbit_eV": 0.0, "states_at_fermi_level_with_spin_orbit_per_eV_per_atom": 0.47, "dimensions_of_bonding": 3, "is_polar": false, "nearest_neighbours_Å": {"Mg–Au": 2.74, "Au–Au": 2.89, "Ca–Au": 3.07}, "neighbours": {"Ca1": "7 Au (1 at 3.08 and 6 at 3.20 Å)", "Ca2": "6 Au at 3.07 to 3.22 Å, 3 Mg (2 at 3.41 and 1 at 3.69 Å) and 1 Ca at 3.69 Å", "Mg": "4 Au at 2.74 Å and 8 Ca (4 at 3.41, 2 at 3.69 and 2 at 3.75 Å)", "Au1": "2 Au at 2.89 Å and 7 Ca (4 at 3.07, 1 at 3.08 and 2 at 3.20 Å)", "Au2": "2 Mg at 2.74 Å, 1 Au at 2.89 Å and 6 Ca at 3.13 to 3.22 Å"}, "lowest_mixture_of_other_formulas": [{"formula": "CaAu", "space_group": "P2_1/m", "share_of_atoms": 0.571, "formation_energy_eV_per_atom": -0.853, "structure_is_by_analogy": true}, {"formula": "CaMgAu", "space_group": "Pnma", "share_of_atoms": 0.429, "formation_energy_eV_per_atom": -0.685, "structure_is_from": "OQMD"}], "energy_above_that_mixture_meV_per_atom": 40}, "structure": {"cell": {"a": 4.215, "b": 10.997, "c": 14.941}, "sites": [["Ca", "4c", 0, 0.0303, 0.25], ["Ca", "8f", 0, 0.3028, 0.1056], ["Mg", "4a", 0, 0, 0], ["Au", "4c", 0, 0.7498, 0.25], ["Au", "8f", 0, 0.4077, 0.5955]], "relaxed_in": "r²SCAN", "before_relaxation": {"source": "a calculated one from the Alexandria database", "space_group": "Cmcm", "cell": {"a": 4.219, "b": 11.14, "c": 15.064}, "sites": [["Ca", "4c", 0, 0.0331, 0.25], ["Ca", "8f", 0, 0.3048, 0.1053], ["Mg", "4a", 0, 0, 0], ["Au", "4c", 0, 0.7548, 0.25], ["Au", "8f", 0, 0.4057, 0.5955]]}}, "notes_on_the_results": {"notes": ["The relaxed crystal is itself among the listed phases, one from Alexandria.", "No lower state came from starting with parallel or opposed spins."]}, "run_times": {"relaxation_and_ground_state": ["The learned potential PET-MAD, first guess at the structure, which DFT may not use (14 atoms): 12 s on 4 vCPUs (AMD EPYC).", "Our DFT code, r²SCAN single point, 3 runs (14 atoms): from 22 s (120 k-points, light settings) to 43 s (24 k-points, spin-polarised) on 4 vCPUs (AMD EPYC), summing to 90 s.", "Our DFT code, r²SCAN single point, 9 runs: from 10 s (14 atoms, 120 k-points, spin-polarised, light settings) to 53 s (28 atoms, 90 k-points, spin-polarised, light settings) on 16 vCPUs (AMD EPYC), summing to 3.1 min.", "Our DFT code, r²SCAN relaxation, 2 runs (14 atoms, 5 steps): 13 s (288 k-points) and 14 s (120 k-points) on 16 vCPUs (AMD EPYC).", "Our DFT code, r²SCAN single point with band energies (14 atoms, 180 k-points, bands at 150 k-points): 28 s on 16 vCPUs (AMD EPYC).", "Our DFT code, r²SCAN single point with density of states (14 atoms, 54 k-points, 432-point k-mesh for the density of states): 14 s on 16 vCPUs (AMD EPYC).", "Our DFT code, r²SCAN+SOC single point with density of states (14 atoms, 54 k-points, 432-point k-mesh for the density of states): 50 s on 16 vCPUs (AMD EPYC).", "Together these used 88 vCPU-minutes."]}}